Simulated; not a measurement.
{"formula": "Ba3SrF8", "space_group": "I4/mmm", "property": "Bader charges", "method": {"name": "r²SCAN, with Bader's analysis of the density", "program": "our DFT code", "known_error": "In our tests on over 100 crystals, our DFT code's and VASP's mean charges of an element differed by 0.01 e in the median, and by about 0.3 e at most, in perchlorates, where our DFT code's match a calculation with all the electrons."}, "notes": ["A Bader charge is not an oxidation state: in a salt it's usually smaller, and in an alloy it also counts how the atoms share the space.", "Our own script averages the atoms' charges, and gives any maximum of the density on a bond between two like atoms of a non-metal or metalloid to those atoms.", "The remaining notes are on the crystal's structure and ground state.", "The gap of a halide in r²SCAN is typically 25 to 35% too narrow, by our tests."], "structure": {"cell": {"a": 6.097, "c": 12.177}, "sites": [["Ba", "2a", 0, 0, 0], ["Ba", "4d", 0, 0.5, 0.25], ["Sr", "2b", 0, 0, 0.5], ["F", "16m", 0.2416, 0.2416, 0.3788]], "relaxed_in": "r²SCAN", "starting_structure": "a calculated one, made by putting other elements into a structure from the Materials Project or the Crystallography Open Database and relaxing it with the learned potential PET-OMat"}, "values": {"mean_charges_e": {"Ba": 1.71, "Sr": 1.73, "F": -0.86}, "mean_basin_volumes_Å3": {"Ba": 24.0, "Sr": 17.1, "F": 16.4}}, "ground_state": {"method": "r²SCAN", "program": "our DFT code", "energy_above_hull_meV_per_atom": 10, "magnetic_order": "none"}, "notes_on_the_results": {"notes": ["The basins leave out 3% of the cell, where the density is under 0.001 electrons per bohr³."]}, "run_times": {"this_property": ["Our DFT code, r²SCAN single point with Bader charges (12 atoms, 200 k-points): 11 s on 4 vCPUs (AMD EPYC)."]}}